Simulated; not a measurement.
{"formula": "CaSe", "space_group": "Fm-3m", "property": "the optical frequencies, with the atoms that move in each", "method": {"name": "lattice dynamics at Γ, starting from the crystal as relaxed in rVV10", "program": "VASP 6.6.1", "run_in": "rVV10", "as_run": ["VASP calculated the vibrations at Γ from displacements in rVV10, for the relaxed crystal."], "in_general": "The harmonic frequencies at the zone centre of the primitive cell are calculated in the ground state's own method and magnetic order, for a metal or an insulator. They leave out the longitudinal shift, anharmonicity and the rest of the zone, so they can't show that a crystal is stable. Against 15 or more crystals' measurements, r²SCAN's and HSE06's highest frequency was typically 2 or 3% off, more if soft. Our DFT code gives the force constants, or VASP the forces on displaced atoms, from which our own scripts take them. The scripts impose the crystal's symmetry and the acoustic sum rule, and find the modes."}, "notes": ["VASP calculated the vibrations at Γ from displacements in rVV10, for the relaxed crystal."], "values": {"lowest_optical_vibration_at_Γ_in_cm⁻¹": 175, "highest_vibration_at_Γ_without_the_longitudinal_shift_in_cm⁻¹": 175}, "structure": {"cell": {"a": 5.959}, "sites": [["Ca", "4a", 0, 0, 0], ["Se", "4b", 0.5, 0.5, 0.5]], "relaxed_in": "rVV10", "starting_structure": "a measured one from the Crystallography Open Database"}, "notes_on_the_results": {"notes": ["Optical vibrations at Γ in cm⁻¹: 175 (×3). Its kinetic energy is 66% Ca and 34% Se. In a polar crystal these are the transverse frequencies.", "Each element's frequency in cm⁻¹, if one of its atoms moved in every primitive cell, all in step, with the other atoms held, as a root mean square over sites and directions: Ca 142 and Se 101. The root mean square of all the frequencies at Γ, with the three acoustic ones as zero, is 124 cm⁻¹."]}, "run_times": {"this_calculation": ["VASP, rVV10 forces in one displaced cell for Γ phonons, 2 runs (2 atoms, 7×7×7 k-mesh): 20 to 28 s each on 16 vCPUs."]}}